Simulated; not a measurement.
{"formula": "YNbO4", "space_group": "C2/c", "property": "point defect", "of": {"defect": "N on O's site", "site": ["O", "8f", 0.2469, 0.4675, 0.2017]}, "method": {"name": "r²SCAN supercell at one k-point, searched from several starting structures in PBEsol, relaxed in VASP, given its energies by single points in our DFT code, corrected for its size, and set against HSE06's band edges", "program": "VASP 6.6.1 for the supercells' structures, with our DFT code for their energies, our DFT code for the band edges and the permittivity, and pydefect 0.10.1 for the correction", "known_error": "Twenty-four acceptors' levels were 0.26 eV from measured ones on average, and mostly too deep; formation energies were 0.5 eV off for Schottky and Frenkel pairs, nearly all in halides, and a like calculation of neutral oxygen vacancies was 0.8 eV off. All those tests but the oxygen vacancies' had VASP's energies for the supercells, and not our DFT code's. The cells weren't relaxed again in our DFT code, which would usually change the energies only slightly. A capture's relaxation and emission peak are more sensitive to that."}, "notes": ["No charge more positive than +3 was calculated, though it may reach one, so a level may be missing, and the formation energy too high. Only the nearest neighbours are listed, so longer bonds may be left out. In such a compound of Nb, HSE06's gap may be too wide as well as too narrow, and the levels' depths err with it. The edges' error also passes into the formation energies of charged states, and of those with a shallow or localised carrier.", "The remaining notes are on the crystal's structure and ground state.", "In a wide-gap oxide of Ti, V, Nb, Ta, Mo or W, the gap in r²SCAN is typically 0 to 15% below the measured edge of absorption, by our tests."], "caution": "Some of these results are doubtful; see the notes after them.", "values": {"host_band_gap_eV": 5.24, "stable_charges": null, "transition_levels": [{"charges": "+3/+2", "above_valence_band_eV": null, "below_conduction_band_eV": null}, {"charges": "+2/+1", "above_valence_band_eV": null, "below_conduction_band_eV": null}, {"charges": "+1/-1", "above_valence_band_eV": null, "below_conduction_band_eV": null}], "formation_energy_with_fermi_level_at_valence_band_top_eV": {"+3": null, "+2": null, "+1": null, "0": 2.7, "-1": 4.53}, "formation_energy_with_fermi_level_in_mid_gap_eV": 1.91, "growth_for_these_energies": {"favours_the_defect": "most", "chemical_potentials_from_elements_at_0_K_eV": {"N": -1.03, "O": -3.78}, "in_equilibrium_with": ["N₂ gas at 1000 K and 1 bar", "solid NbN from the Materials Project", "solid Y₁₁Nb₃O₂₄ (structure by analogy)"]}, "unpaired_electrons": {"+3": null, "+2": null, "+1": 0, "-1": 0}, "capture_of_a_carrier": {"charge_before": 0, "captures": "electron", "zero_phonon_line_eV": 3.4, "relaxation_energy_eV": 1.18, "mean_phonon_energy_meV": 57, "huang_rhys_factor": null, "classical_barrier_to_nonradiative_capture_eV": null, "emission_peak_if_radiative_eV": 2.22, "emission_width_at_300_K_eV": 0.68}}, "structure": {"cell": {"a": 7.084, "b": 10.985, "c": 5.093, "beta": 131.81}, "sites": [["Y", "4e", 0, 0.1285, 0.25], ["Nb", "4e", 0, 0.6081, 0.25], ["O", "8f", 0.1604, 0.2896, 0.6617], ["O", "8f", 0.2469, 0.4675, 0.2017]], "relaxed_in": "r²SCAN", "starting_structure": "a measured one from the Crystallography Open Database"}, "ground_state": {"method": "r²SCAN", "program": "our DFT code", "energy_above_hull_meV_per_atom": 0, "magnetic_order": "none"}, "notes_on_the_results": {"notes": ["Charges from +3 to −1 were calculated, in a supercell of 60 atoms whose images lie 9.8 Å apart. There, at one mean-value k-point, away from Γ, VASP relaxed 17 defect structures with PBEsol, and then, with r²SCAN, the best at each charge that the defect held. A relaxation stops, often at its first step in the second functional, once it is predicted to gain under 4 meV more in the first or 8 meV in the second, and that gain is counted. One that runs out of steps may have up to 50 meV left. The size correction (after Kumagai and Oba) uses a static permittivity of 13 to 30 by axis. Of two sites it is on the one that is lowest at a charge of −1, by 0.18 eV in PBEsol. Its other charges were started only there, and on another site its levels may differ.", "Aligned by the mean electrostatic potential, HSE06's valence-band top lies 0.71 eV below r²SCAN's, and its conduction-band bottom 0.43 eV above r²SCAN's, whose gap is 4.10 eV with the supercell's settings. Unless it is said below, a deep level stays put while those edges move, so its depth changes by that edge's shift.", "The formation energies and levels are from single points in our DFT code with r²SCAN, at the same k-point, on the structures that VASP relaxed: the perfect cell's and the defect's at charges of +3, +2, +1, 0 and −1. The elements' energies are our DFT code's too, as the chemical potentials are. The structures, the spins, the orbitals that decide which states count and the relaxation that follows a capture are VASP's. So are r²SCAN's own gap and band edges above, and the energy by which the perfect crystal traps a carrier, which therefore compares only roughly with the energies here.", "At a charge of −1, it has 2 Nb at 1.91 to 2.24 Å and 2 Y at 2.33 to 2.38 Å, where O had 1 Nb at 1.92 Å and 2 Y at 2.33 to 2.41 Å. At a charge of +2, with one unpaired electron and 64% of the atoms' spin on one N, it has 1 O at 1.38 Å, 1 Nb at 2.11 Å and 1 Y at 2.38 Å, where O had 1 Nb at 1.92 Å and 2 Y at 2.33 to 2.41 Å, and lies 1.2 Å off the site. At a charge of +3, it has 1 O at 1.26 Å and 1 Y at 2.48 Å, where O had 1 Nb at 1.92 Å and 2 Y at 2.33 to 2.41 Å, and lies 1.4 Å off the site.", "At a charge of +1 it or the atoms near it can rearrange, but the best such structure that was found misses being stable by 0.14 eV where it comes nearest: it has 1 O at 1.50 Å, 1 Nb at 2.08 Å and 2 Y at 2.40 to 2.46 Å, where O had 1 Nb at 1.92 Å and 2 Y at 2.33 to 2.41 Å, and lies 0.3 Å off the site, and one O atom has moved 0.9 Å towards the defect's site.", "At a charge of 0 the defect can capture an electron from the conduction-band bottom, which frees 3.40 eV. The atoms then move, by 2.7 amu^½ Å in mass-weighted distance, and give 1.18 eV to phonons, so the emission peaks at 2.22 eV. Of that relaxation, 0.35 eV is the correction for the cell's size, mostly for the ions' polarisation beyond it. The motion and its forces are only those within the cell. By the forces that set off that motion, the phonons' mean energy is 57 meV. That makes the band 0.61 eV wide at half its height in the cold, and 0.68 eV at 300 K. The classical barrier to capture and the Huang–Rhys factor are too sensitive to the small forces that were left on the initial structure to be given. Any error in HSE06's gap passes into these energies. This capture is at the level (0/−1), 1.84 eV above the valence-band top and 3.40 eV below the conduction-band bottom. That isn't among the levels above, since the state at a charge of 0 misses being stable by 0.05 eV where it comes nearest. In that state, with one unpaired electron and 60% of the atoms' spin on one N, it has 2 Nb at 1.99 to 2.39 Å and 2 Y at 2.45 Å, where O had 2 Nb at 1.92 to 2.47 Å and 2 Y at 2.33 to 2.41 Å. Stiff modes rule the phonons' mean energy, so a Huang–Rhys factor made from it would be a lower bound. The electron is taken from its band's edge, though by this method it first traps itself in this crystal, by 0.65 eV, which would lower the zero-phonon line by as much. In our tests in GaN, this method's emission peaks were 0.15 to 0.9 eV too low.", "The closed shell at a charge of +1 came out unstable beside a stable open one, from whose structure it wasn't started. So a lower form or spin of it may have been missed, and its energy and levels aren't settled.", "These numbers aren't settled, and are only for information. With the Fermi level at the valence-band top, the formation energy came out at 0.91 eV at a charge of +1.", "N₂ and O₂ are taken as no richer than at 1000 K and 1 bar, and all else is at 0 K. With the Fermi level near enough to the valence-band top, or less than 0.71 eV below the conduction-band bottom, its energy is below zero, so it would form until it had pushed the Fermi level back.", "With two or more holes, this defect may have a lower structure than the search found, since the atoms around it can then bond or move in more ways than were tried. So the values that this is likeliest to change aren't given, and the others are for the structures that were found."]}, "run_times": {"this_property": ["Our DFT code, r²SCAN single point, 7 runs: from 4 s (12 atoms, 75 k-points) to 75 s (60 atoms, 1 k-point, spin-polarised, charged cell) on 4 vCPUs (Intel Xeon), summing to 5.0 min.", "Our DFT code, HSE06 single point with band energies (12 atoms, 45 k-points, bands at 6 k-points): 35 s on 16 vCPUs (Intel Xeon).", "Our DFT code, r²SCAN single point with band energies (12 atoms, 128 k-points, bands at 4 k-points): 9 s on 4 vCPUs (Intel Xeon).", "Our DFT code, r²SCAN DFPT Γ-point phonons, permittivity and Born charges with their ground state (12 atoms, 75 k-points): 2.4 min on 16 vCPUs (Intel Xeon).", "pydefect, finite-size charge corrections, 20 runs: 2 to 3 s each on 4 vCPUs, summing to 48 s.", "Its runs, timed or not, include those on the perfect crystal, and any on an element, but not those behind its hull of competing phases."]}}